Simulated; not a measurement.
{"formula": "Ag2NpSe3", "space_group": "P31m", "property": "band gap", "method": {"name": "HSE06, without phonons or spin–orbit coupling", "program": "dft", "known_error": "We have no test on such magnets, and in our tests on four magnetic dioxides of actinides HSE06 missed the measured gap by 0.3 eV on average."}, "notes": ["Whether the gap is direct is judged in the zone of the magnetic cell, which is twice as large as the crystal's primitive cell and folds its bands.", "Spin–orbit coupling, which is left out, splits a partly filled f shell, and may change this gap markedly.", "The remaining notes are on the crystal's structure and ground state.", "A partly filled 5f shell has several states in r²SCAN, and a calculation can end in one that is up to 0.1 eV per atom above the lowest, with another gap and another ranking of the magnetic orders.", "The ground state's moments on neptunium are the spins alone, without the orbital moments that spin–orbit coupling brings. The real moments on neptunium, and their order, may be quite different, or they may vanish.", "r²SCAN puts the filled 5f levels of neptunium too high and the empty ones too low, so the real gap may be much wider than r²SCAN's.", "r²SCAN+rVV10 can choose the wrong magnetic order, or give one to a crystal that really has none."], "caution": "The crystal's structure or ground state is in some doubt; see the notes after the results.", "structure": {"cell": {"a": 7.222, "c": 6.837}, "sites": [["Ag", "1a", 0, 0, 0], ["Ag", "3c", 0.344, 0, 0.4371], ["Np", "2b", "1/3", "2/3", 0.8279], ["Se", "3c", 0.3581, 0, 0.0599], ["Se", "3c", 0.6686, 0, 0.6032]], "relaxed_in": "r²SCAN+rVV10", "starting_structure": "a calculated one from the Alexandria database"}, "values": {"band_gap_eV": 1.69, "gap_type": "direct", "least_direct_gap_eV": 1.69, "band_gap_with_spin_orbit_eV": null}, "ground_state": {"method": "r²SCAN+rVV10", "program": "dft", "energy_above_hull_meV_per_atom": 56, "band_gap_eV": 0.83, "band_gap_with_spin_orbit_eV": 0.74, "magnetic_order": "antiferromagnetic"}, "notes_on_the_results": {"notes": ["HSE06 with spin–orbit coupling isn't set up here for magnets. The change that the coupling makes in r²SCAN+rVV10 would leave a gap of 1.59 eV, but what it does to this partly filled shell there needn't hold in HSE06.", "The remaining notes are on the crystal's structure and ground state.", "In its magnetic order, a distortion shifts atoms by up to 0.01 Å, which is averaged out in the structure that is given."]}, "run_times": {"this_property": ["HSE06 single point with band energies, with its SCF unconverged (24 atoms, 18 k-points, bands at 7 k-points, spin-polarised): 5.8 min on 32 vCPUs (Intel Xeon).", "HSE06 single point with band energies, 2 runs (24 atoms, 18 k-points, bands at 7 k-points, spin-polarised): 59 to 60 min each on 32 vCPUs (Intel Xeon).", "PBEsol+U single point, with its SCF unconverged, 2 runs (24 atoms, 6 k-points, spin-polarised): 8.9 to 14 min each on 4 vCPUs (Intel Xeon).", "PBEsol+U single point (24 atoms, 6 k-points, spin-polarised): 2.3 min on 16 vCPUs (AMD EPYC).", "PBEsol+U single point (24 atoms, 6 k-points, spin-polarised): 4.3 min on 4 vCPUs (Intel Xeon).", "PBEsol+U search for the lowest filling of the orbitals (24 atoms, 6 k-points, spin-polarised, light settings): 16 min on 4 vCPUs (Intel Xeon).", "Together these used 70 vCPU-hours."]}}